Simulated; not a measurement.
{"formula": "Sr4InO5", "space_group": "I4", "property": "magnetic ground state among collinear orders", "method": {"name": "r²SCAN", "program": "dft", "known_error": "On oxides and halides that come out as metals without a U in our tests, it told rightly whether a magnet has a net moment or is an antiferromagnet in 25 of 44, and gave moments to 32 of 38 that have no magnetic order. Its competing phases and elements may have used one too. Put on one zero, their energies agreed within 0.13 meV per atom in nine of ten, but about one magnetic run in fifty ended in another state."}, "structure": {"cell": {"a": 8.055, "c": 5.18}, "sites": [["Sr", "8c", 0.1022, 0.2977, 0], ["In", "2a", 0, 0, 0.4924], ["O", "2a", 0, 0, 0.0799], ["O", "8c", 0.0992, 0.3008, 0.4989]], "relaxed_in": "r²SCAN", "starting_structure": "a calculated one from the Alexandria database"}, "values": {"magnetic_order": "none", "kind_of_order_is_decided_in_this_method": true, "net_moment_μB_per_formula_unit": 0.0}, "ground_state": {"method": "r²SCAN", "program": "dft", "energy_above_hull_meV_per_atom": 125}, "notes_on_the_results": {"notes": ["No moments survive from a start with parallel spins."]}}